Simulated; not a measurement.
{"title": "H₂O breaking the Si–Ge dimer bond of (*Ge)(*GeH)(*Si)Si(OH), with a second H₂O as the proton's relay, on Si₀.₅Ge₀.₅(100), with OH on each dimer's Si and H on its Ge, on alternate sides of the row, at site 2", "sort": "cleavage of a dimer bond", "process": "chemical etching, by neutral molecules or atoms in a vacuum, with no ions, light or solvent", "equation": "(*Ge)(*GeH)(*Si)Si(OH) + H₂O(g) + H₂O(g) → (*Ge)(*Si)Si(OH)₂ + *GeH₂ + H₂O(g)", "notation": "A star marks an atom that is bound to the rest of the solid, a dot a dangling bond, and (g) one molecule or atom in the gas.", "surface": "Si₀.₅Ge₀.₅(100), with OH on each dimer's Si and H on its Ge, on alternate sides of the row.", "molecules": ["H₂O, water"], "series": [{"series": "A molecule breaks one of a surface atom's bonds (the proton's relay: H₂O; the surface: Si₀.₅Ge₀.₅(100), with OH on each dimer's Si and H on its Ge, on alternate sides of the row; the site: 2; the bond: to *GeH (a dimer bond); the atom's end groups: (OH); the atom's bonds to the solid: 3)", "what_changes": "the etchant", "here": "H₂O"}, {"series": "A molecule breaks one of a surface atom's bonds (the etchant: H₂O; the surface: Si₀.₅Ge₀.₅(100), with OH on each dimer's Si and H on its Ge, on alternate sides of the row; the site: 2; the bond: to *GeH (a dimer bond); the atom's end groups: (OH); the atom's bonds to the solid: 3)", "what_changes": "the proton's relay", "here": "H₂O"}, {"series": "A molecule breaks one of a surface atom's bonds (the etchant: H₂O; the proton's relay: H₂O; the surface: Si₀.₅Ge₀.₅(100), with OH on each dimer's Si and H on its Ge, on alternate sides of the row; the site: 2; the atom's end groups: (OH); the atom's bonds to the solid: 3; the kind of bond: one to the solid)", "what_changes": "the bond", "here": "to *GeH (a dimer bond)"}, {"series": "A molecule breaks one of a surface atom's bonds (the etchant: H₂O; the proton's relay: H₂O; the atom's end groups: (OH); the atom's bonds to the solid: 3; the kind of bond: one to the solid)", "what_changes": "the surface and its site, and where an atom has unlike bonds the one that breaks", "here": "Si₀.₅Ge₀.₅(100), with OH on each dimer's Si and H on its Ge, on alternate sides of the row; site 2; (*Ge)(*GeH)(*Si)Si(OH); bond to *GeH (a dimer bond)"}], "method": {"slab": "The slab was cut from the bulk crystal, with 7 atomic layers and an H-capped back. The lowest 2 layers and their H are held. The best arrangements from annealing with the learned potential PET-MAD-S were at most 0.01 eV lower in DFT. For this record DFT relaxed all but the 32 held atoms of the slab's 84 (Ge₂₈Si₂₈H₂₄O₄), in a periodic cell of 11.07 by 11.07 Å at 90° (1.22 nm²) that is 27.5 Å high. The cell's sides and the held atoms' places were set beforehand, with our DFT code, another plane-wave PAW code.", "dft": "Plane-wave PAW DFT in VASP 6.6.1, with a cutoff of 500 eV, a 2×2 mesh of k-points shifted from Γ by 0.5 and 0.5 of a step, Gaussian smearing of 0.01 eV and a dipole correction. Each gas is one molecule in a box, at the same cutoff. The PAW datasets are VASP's Ge_GW, Ge_d, H_GW, O_GW_new and Si, whose projectors are applied in real space on slabs. Of an element's two, the one with the d shell as valence is for its atoms in the bonds that the search named, those that leave, those bound to N, O or F before the step, and a gas's. Structures were converged on r²SCAN+rVV10's own forces, to 0.03 eV/Å unless a doubt says otherwise, by our optimiser, in which a learned potential only chooses the next point. Each energy is then a single point from a fresh start, with its total moment held at a whole number. Where a closed shell on a slab had orbitals that polarise easily, or a narrow gap, a start with opposed moments was tried too, and a triplet if that won, if the gap was narrow or, in r²SCAN+rVV10, if one atom had filled and empty levels close together. A molecule with a small gap was tried at other total moments. Other methods began from r²SCAN+rVV10's moments, and on a slab kept an open shell's total. The lowest state is given, and that search can miss a lower one. The values in HSE06-D3(BJ), rev-vdW-DF2 and RPBE are such single points on r²SCAN+rVV10's structures, and not those methods' own minima or saddles. RPBE has no dispersion term, so can put a state that dispersion binds, as it does a large adsorbed molecule, far too high. Short launches in RPBE start each run, seed its spins, and print the charges of r²SCAN+rVV10's orbitals, which they then hold still. Their energies and forces, of which VASP can warn, aren't used. HSE06's exact exchange is on VASP's coarser grid (PRECFOCK = Fast), which by an estimate puts about 1% of such cases off by 0.02 to 0.05 eV, or over 10% of a small value.", "search": "Paths were searched with the potential PET-MAD (PET-MAD-S 1.6, learned from r²SCAN without spin), with D3(BJ) added. From 1 choice of reacting atoms it relaxed 179 poses with the bonds half made, tried to climb from 26 of them to saddles, and drove the bonds from 16 other starts, and found 6 paths, repeats included. 3 of the lowest paths were then tried in DFT. The record gives one that runs downhill from the gas if there is one, and otherwise the lowest, preferring those without side reactions. Each saddle has a negative curvature in DFT, and was followed down on both sides. A lower path, or another reaction altogether, may exist. Any barrier between the gas and the path's start wasn't searched for in DFT. Beside those counts, a second search from 40 new starts, with another learned potential, offered DFT no further path. The lowest product was also sought by a second search, from new starts. Adsorbed forms were then sought again, by 238 relaxations on PET-MAD, this time also keeping those in which a proton passes to a base. DFT relaxed 1 of the new forms, which gave the adsorbed complex.", "clusters": "A value “on a cluster” is the slab's in HSE06-D3(BJ), plus the named method's less HSE06-D3(BJ)'s on H18Ge5O3Si4, which is cut from each structure around the reacting atoms, with H on its 12 cut bonds. A gas is its own cluster. Those runs are PySCF's, all-electron and scalar-relativistic (X2C), with density fitting and no counterpoise correction. The functionals are in x2c-TZVPPall with added diffuse functions, and the VV10 and rVV10 terms are evaluated on densities that were converged without them. Whatever the cluster leaves out, such as most of a molecule's binding by dispersion, stays the hybrid's. As a test of the cut, the change from r²SCAN+rVV10 to HSE06-D3(BJ) in the barrier differs by 0.02 eV between cluster and slab, or 2% of that value. In six steps of deposition, ωB97M-V's values on a cluster lay a mean 0.07 eV (6%) from its values on the whole slab in our DFT code, mostly binding more, and 0.19 eV (25%) for one adsorption.", "zero_point_terms": "They are harmonic, from the vibrations of 15 atoms at and around the reacting bonds, with all the others held. DFT's are from central differences of 0.03 Å, which soften the turning of an X–H, so that a free H₂'s or HF's reads up to about 200i cm⁻¹. "}, "known_errors": ["Where 17 saddles from the same search were set against experiments, mostly for small molecules on silicon and metals, r²SCAN+rVV10's energy from the gas was off by 0.38 eV on average (70% of their mean size), and too low in 16. Against seven measured activation energies of eliminations from silanes, halodisilanes and germanes in the gas, r²SCAN+rVV10 with zero-point terms was off by 0.18 eV on average (8%), and missed our mark on the changes between like reactions (0.28 eV off, or about 100% of their mean size). On those molecules ωB97M-V (7%) and CCSD(T) (5%) met our marks. The highest step of one atom's removal didn't predict the measured activation energies of eight whole etches of Si and SiO₂, and missed our mark. Three of those, all by halogens or their atoms, had a stage for which no path to a stable product was found, and the other five were off by 0.8 eV on average (about 80%). These checks, and any counts of repeated searches, are from calculations in our DFT code, another code. The quickest 26 of 28 steps that were searched afresh in both codes had the same sort of outcome, though in one a search found only a part of the path. Their r²SCAN+rVV10 barriers and other energies differed by a mean 0.018 eV (under 2%), and by at most 0.05 eV but for two reaction energies (0.13 and 0.28 eV), whose searches probably found different products. The other 2 weren't compared.", "In a random 44 steps with a whole barrier, a harder search from another seed moved that by a mean 0.04 eV (3%), and lowered no highest saddle by over 0.05 eV, but in two it found only a barrier 0.3 or 0.5 eV (5 or 48%) higher. Of eight with a partial or stray path, it lowered one by 1.05 eV (75% of those barriers' mean). Of 11 with no barrier, it gave a saddle in one. ", "Energies are electronic ones, extrapolated to no smearing, with no zero-point, thermal or entropy terms and no spin–orbit coupling. They hold for this slab and coverage, and the slab's size wasn't varied for this case.", "A lower adsorbed form may still lie nearby. "], "doubts": ["The alloy is one random arrangement, with each layer half Ge and every dimer Si–Ge, whereas Ge gathers at a real face.", "Some of these results are doubtful; see the notes after them."], "reacting_bonds": {"mechanism_searched": "The reacting Si atom gains OH, and the Ge atom from which it parts gains H. The proton goes by way of a second H₂O, which takes it and gives up one of its own.", "site_and_mechanism": "by a relay", "bonds_to_form": ["Si49–O85", "O88–H86", "Ge52–H89"], "bonds_to_break": ["O85–H86", "O88–H89", "Si49–Ge52"]}, "outcome": "One saddle was found on the path.", "values": [{"quantity": "barrier", "definition": "The energy of the saddle less that of the adsorbed complex. The path itself starts 0.16 eV above the latter, and no barrier between those two was calculated.", "eV": {"r²SCAN+rVV10": 1.11, "HSE06-D3(BJ)": 1.2, "rev-vdW-DF2": 1.04, "RPBE": 1.33, "ωB97M-V on a cluster": 1.18}, "agreement": "The slab's 3 methods with dispersion span 0.16 eV, or 14% of r²SCAN+rVV10's value.", "zero_point_term_to_add_eV": {"r²SCAN+rVV10": -0.06}}, {"quantity": "saddle's energy from the gas", "definition": "The energy of the saddle less that of the reactants apart. It's negative where the saddle lies below the gas's level.", "eV": {"r²SCAN+rVV10": -0.26, "HSE06-D3(BJ)": -0.08, "rev-vdW-DF2": -0.23, "RPBE": 0.84, "ωB97M-V on a cluster": -0.08}, "agreement": "The slab's 3 methods with dispersion agree on the sign, and span 0.18 eV, or 69% of r²SCAN+rVV10's value. RPBE, without dispersion, has the opposite sign to r²SCAN+rVV10.", "zero_point_term_to_add_eV": {"r²SCAN+rVV10": 0.13}}, {"quantity": "reverse barrier", "definition": "The energy of the saddle less that of the path's end.", "eV": {"r²SCAN+rVV10": 1.48, "HSE06-D3(BJ)": 1.47, "rev-vdW-DF2": 1.31, "RPBE": 1.49, "ωB97M-V on a cluster": 1.64}, "agreement": "The slab's 3 methods with dispersion span 0.17 eV, or 11% of r²SCAN+rVV10's value.", "zero_point_term_to_add_eV": {"r²SCAN+rVV10": 0.01}}, {"quantity": "adsorption energy", "definition": "The energy of the adsorbed complex less that of the reactants apart. It's negative where the gas binds, before it reacts. Only places near the reacting sites were searched.", "eV": {"r²SCAN+rVV10": -1.36, "HSE06-D3(BJ)": -1.28, "rev-vdW-DF2": -1.28, "RPBE": -0.5, "ωB97M-V on a cluster": -1.26}, "agreement": "The slab's 3 methods with dispersion agree on the sign, and span 0.08 eV, or 6% of r²SCAN+rVV10's value. RPBE, without dispersion, has the same sign as r²SCAN+rVV10.", "zero_point_term_to_add_eV": {"r²SCAN+rVV10": 0.2}}, {"quantity": "reaction energy", "definition": "The energy of the products apart less that of the reactants apart. It's negative where the step releases energy. The surface after was relaxed from this path's end, and may not be in its lowest form.", "eV": {"r²SCAN+rVV10": -1.1, "HSE06-D3(BJ)": -0.94, "rev-vdW-DF2": -0.95, "RPBE": -0.4, "ωB97M-V on a cluster": -1.08}, "agreement": "The slab's 3 methods with dispersion agree on the sign, and span 0.16 eV, or 15% of r²SCAN+rVV10's value. RPBE, without dispersion, has the same sign as r²SCAN+rVV10.", "zero_point_term_to_add_eV": {"r²SCAN+rVV10": 0.0}}, {"quantity": "reaction energy before anything leaves", "definition": "The energy of the path's end less that of the reactants apart.", "eV": {"r²SCAN+rVV10": -1.73, "HSE06-D3(BJ)": -1.55, "rev-vdW-DF2": -1.54, "RPBE": -0.66, "ωB97M-V on a cluster": -1.72}, "agreement": "The slab's 3 methods with dispersion agree on the sign, and span 0.19 eV, or 11% of r²SCAN+rVV10's value. RPBE, without dispersion, has the same sign as r²SCAN+rVV10.", "zero_point_term_to_add_eV": {"r²SCAN+rVV10": 0.12}}, {"quantity": "desorption energy of what leaves", "definition": "The energy of the products apart less that of the path's end. It includes the surface's relaxation afterwards, and no barrier to it was searched for.", "eV": {"r²SCAN+rVV10": 0.63, "HSE06-D3(BJ)": 0.61, "rev-vdW-DF2": 0.59, "RPBE": 0.26, "ωB97M-V on a cluster": 0.64}, "agreement": "The slab's 3 methods with dispersion agree on the sign, and span 0.04 eV, or 6% of r²SCAN+rVV10's value. RPBE, without dispersion, has the same sign as r²SCAN+rVV10.", "zero_point_term_to_add_eV": {"r²SCAN+rVV10": -0.12}}], "rate_constants": {"about": "log₁₀ of rates in s⁻¹ over one saddle at one site, by harmonic transition-state theory. Each takes its method's energies, and r²SCAN+rVV10's quantum vibrations of the atoms that the zero-point terms cover, with those under 50 cm⁻¹ raised to that. The spread is that of the methods with dispersion. It isn't the whole error, since tunnelling, other paths, anharmonic motion and the other atoms' entropy are left out. None is given where a barrier is too low for the theory, or from a molecule that the method binds by under 3kT. They haven't been checked against measurements, and aren't rates of growth or etching.", "tables": [{"of": "From the adsorbed complex over the saddle. The molecule can desorb instead, so this doesn't rank gases by how readily they react.", "rates": [{"celsius": 25, "log10_per_second": {"r²SCAN+rVV10": -6.1, "HSE06-D3(BJ)": -7.7, "rev-vdW-DF2": -5.1, "RPBE": -9.9, "ωB97M-V on a cluster": -7.4}, "spread_in_decades": 2.6}, {"celsius": 250, "log10_per_second": {"r²SCAN+rVV10": 1.1, "HSE06-D3(BJ)": 0.2, "rev-vdW-DF2": 1.7, "RPBE": -1.1, "ωB97M-V on a cluster": 0.4}, "spread_in_decades": 1.5}, {"celsius": 600, "log10_per_second": {"r²SCAN+rVV10": 4.9, "HSE06-D3(BJ)": 4.3, "rev-vdW-DF2": 5.2, "RPBE": 3.6, "ωB97M-V on a cluster": 4.4}, "spread_in_decades": 0.9}]}, {"of": "Backwards from the path's end over the saddle. The molecule can desorb instead, so this doesn't rank gases by how readily they react.", "rates": [{"celsius": 25, "log10_per_second": {"r²SCAN+rVV10": -13.4, "HSE06-D3(BJ)": -13.3, "rev-vdW-DF2": -10.6, "RPBE": -13.7, "ωB97M-V on a cluster": -16.2}, "spread_in_decades": 5.6}, {"celsius": 250, "log10_per_second": {"r²SCAN+rVV10": -2.8, "HSE06-D3(BJ)": -2.7, "rev-vdW-DF2": -1.1, "RPBE": -2.9, "ωB97M-V on a cluster": -4.3}, "spread_in_decades": 3.2}, {"celsius": 600, "log10_per_second": {"r²SCAN+rVV10": 2.8, "HSE06-D3(BJ)": 2.9, "rev-vdW-DF2": 3.8, "RPBE": null, "ωB97M-V on a cluster": 1.9}, "spread_in_decades": 1.9}]}]}, "notes": ["Where two minima follow each other on the path, the saddle between them wasn't located. They can differ in conformation or in bonding.", "A separate search over sites and conformers found no product of this equation alone that lies more than 0.05 eV below this path's."], "states": {"about": "All of these are r²SCAN+rVV10's, unless a key names another method. An atom's number is its place in the cell, and a bonded neighbour is any atom within about 1.3 times the sum of the covalent radii, which at a saddle can be a mere contact. Energies count from the surface before the step, with any arriving gas far away. An imaginary wavenumber is from DFT's curvature along a direction that the optimiser's model gave, so its size is roughly a lower limit. A slab's gap and edges are those of the whole thin slab at its k-points, surface states and underside included, so they aren't the material's own. Those points omit Γ, so they can overstate even the slab's gap, and serve only to compare states. Where a molecule has no bound empty level, its LUMO is a state of its box. The dipole is the whole cell's, and is positive where its positive end is on top. Bader's charges are left out where their basins were doubtful, and on a slab with covalent bonds between like atoms, where their signs can mislead. Hirshfeld's are on another scale, and are usually several times smaller. ", "in_order": [{"state": "the surface before the step", "is": "a minimum", "lengths_Å": {"Si49–Ge52": 2.46}, "stiff_vibrations_per_cm": [2041, 3799], "bonded_neighbours_Å": {"Si49": "O73 1.66, Si42 2.36, Ge41 2.40, Ge52 2.46", "Ge52": "H78 1.54, Ge44 2.44, Ge45 2.45, Si49 2.46"}, "hirshfeld_charges_e": {"Si49": 0.18, "Ge52": 0.04}, "gap_eV": {"r²SCAN+rVV10": 1.49, "HSE06-D3(BJ)": 1.89}, "band_edges_from_the_vacuum_eV": {"r²SCAN+rVV10": {"highest_filled": -4.73, "lowest_empty": -3.24}, "HSE06-D3(BJ)": {"highest_filled": -4.99, "lowest_empty": -3.1}}, "dipole_e_Å": 0.22}, {"state": "the first arriving gas", "is": "a molecule of H₂O", "lengths_Å": {"O85–H86": 0.96}, "stiff_vibrations_per_cm": [1629, 3778, 3882], "bonded_neighbours_Å": {"O85": "H86 0.96, H87 0.96", "H86": "O85 0.96"}, "hirshfeld_charges_e": {"O85": -0.31, "H86": 0.15}, "homo_lumo_gap_eV": {"r²SCAN+rVV10": 7.19, "HSE06-D3(BJ)": 7.95}}, {"state": "the second arriving gas", "is": "a molecule of H₂O", "lengths_Å": {"O88–H89": 0.96}, "stiff_vibrations_per_cm": [1629, 3778, 3882], "bonded_neighbours_Å": {"O88": "H89 0.96, H90 0.96", "H89": "O88 0.96"}, "hirshfeld_charges_e": {"O88": -0.31, "H89": 0.15}, "homo_lumo_gap_eV": {"r²SCAN+rVV10": 7.19, "HSE06-D3(BJ)": 7.95}}, {"state": "the adsorbed complex", "is": "a minimum off the path, the lowest that was found with the gas whole, which may lie at another site", "energy_eV": -1.36, "lengths_Å": {"O88–H86": 6.88, "O85–H86": 0.97, "O88–H89": 0.97, "O85–H74": 1.71, "O88–H83": 1.75}, "stiff_vibrations_per_cm": [1636, 1648, 2044, 3373, 3619, 3620, 3724, 3744], "bonded_neighbours_Å": {"H74": "O73 0.98", "H83": "O82 0.98", "O85": "H86 0.97, H87 0.97", "H86": "O85 0.97", "O88": "H89 0.97, H90 0.97", "H89": "O88 0.97"}, "hirshfeld_charges_e": {"H74": 0.11, "H83": 0.11, "O85": -0.25, "H86": 0.13, "O88": -0.25, "H89": 0.13}, "gap_eV": {"r²SCAN+rVV10": 1.5, "HSE06-D3(BJ)": 1.9}, "dipole_e_Å": 0.04}, {"state": "the path's start", "is": "a minimum", "energy_eV": -1.2, "lengths_Å": {"Si49–O85": 4.08, "O88–H86": 1.97, "Ge52–H89": 3.91, "O85–H86": 0.97, "O88–H89": 0.97, "Si49–Ge52": 2.44}}, {"state": "intermediate 1", "is": "a minimum", "energy_eV": -0.43, "lengths_Å": {"Si49–O85": 1.89, "O88–H86": 1.47, "Ge52–H89": 3.16, "O85–H86": 1.04, "O88–H89": 0.97, "Si49–Ge52": 2.63}}, {"state": "the saddle", "is": "a saddle", "energy_eV": -0.26, "lengths_Å": {"Si49–O85": 1.73, "O88–H86": 1.1, "Ge52–H89": 2.4, "O85–H86": 1.37, "O88–H89": 0.99, "Si49–Ge52": 3.45}, "angles_deg": {"H86–O85–Si49": 135, "Ge52–Si49–O85": 70, "O85–H86–O88": 170, "H89–O88–H86": 100, "O88–H89–Ge52": 129, "Si49–Ge52–H89": 84}, "bonded_neighbours_Å": {"Si49": "O73 1.67, O85 1.73, Si42 2.35, Ge41 2.43", "Ge52": "H78 1.61, Ge44 2.43, Ge45 2.47", "O85": "H87 0.97, Si49 1.73", "H86": "O88 1.10", "O88": "H89 0.99, H90 1.03, H86 1.10", "H89": "O88 0.99"}, "hirshfeld_charges_e": {"Si49": 0.28, "Ge52": -0.08, "O85": -0.22, "H86": 0.12, "O88": -0.13, "H89": 0.15}, "gap_eV": {"r²SCAN+rVV10": 1.49, "HSE06-D3(BJ)": 1.89}, "dipole_e_Å": 0.5}, {"state": "the path's end", "is": "a minimum", "energy_eV": -1.73, "lengths_Å": {"Si49–O85": 1.63, "O88–H86": 0.96, "Ge52–H89": 1.53, "O85–H86": 3.06, "O88–H89": 2.86, "Si49–Ge52": 4.28}, "stiff_vibrations_per_cm": [1655, 2010, 2107, 3283, 3499, 3785, 3819], "bonded_neighbours_Å": {"Si49": "O85 1.63, O73 1.65, Si42 2.36, Ge41 2.38", "Ge52": "H89 1.53, H78 1.55, Ge44 2.43, Ge45 2.44", "O85": "H87 0.99, Si49 1.63", "H86": "O88 0.96", "O88": "H86 0.96, H90 0.98", "H89": "Ge52 1.53"}, "hirshfeld_charges_e": {"Si49": 0.3, "Ge52": 0.1, "O85": -0.3, "H86": 0.17, "O88": -0.24, "H89": -0.07}, "gap_eV": {"r²SCAN+rVV10": 1.54, "HSE06-D3(BJ)": 1.95}, "dipole_e_Å": 0.35}, {"state": "the surface after the step", "is": "a minimum", "lengths_Å": {"Si49–O85": 1.64, "Ge52–H89": 1.55, "Si49–Ge52": 4.29}, "stiff_vibrations_per_cm": [2025, 2063, 3688, 3770], "bonded_neighbours_Å": {"Si49": "O85 1.64, O73 1.65, Si42 2.37, Ge41 2.40", "Ge52": "H78 1.54, H89 1.55, Ge44 2.43, Ge45 2.44", "O85": "H87 0.97, Si49 1.64", "H89": "Ge52 1.55"}, "hirshfeld_charges_e": {"Si49": 0.3, "Ge52": 0.11, "O85": -0.3, "H89": -0.06}, "gap_eV": {"r²SCAN+rVV10": 1.55, "HSE06-D3(BJ)": 1.95}, "band_edges_from_the_vacuum_eV": {"r²SCAN+rVV10": {"highest_filled": -4.78, "lowest_empty": -3.23}, "HSE06-D3(BJ)": {"highest_filled": -5.04, "lowest_empty": -3.09}}, "dipole_e_Å": 0.17}, {"state": "the leaving gas", "is": "a molecule of H₂O", "lengths_Å": {"O88–H86": 0.96}, "stiff_vibrations_per_cm": [1636, 3781, 3885], "bonded_neighbours_Å": {"H86": "O88 0.96", "O88": "H90 0.96, H86 0.96"}, "hirshfeld_charges_e": {"H86": 0.15, "O88": -0.31}, "homo_lumo_gap_eV": {"r²SCAN+rVV10": 7.2, "HSE06-D3(BJ)": 7.96}}]}, "structures": {"about": "Positions in Å of the reacting groups and the atoms that hold them, with the vacuum along +z. The minima and saddles are r²SCAN+rVV10's. The slab is periodic in its plane, so two bonded atoms may be printed a cell apart.", "the path's start": "Ge41 4.22 4.10 14.01; Si42 6.99 6.84 13.85; Ge44 6.81 1.41 13.90; Ge45 9.67 4.24 13.87; Si49 6.14 5.04 15.15; Ge52 7.80 3.26 15.12; O73 6.01 5.38 16.78; H78 8.13 2.86 16.56; O85 8.84 5.00 18.20; H86 9.12 4.07 18.11; H87 7.95 5.06 17.83; O88 10.63 2.89 17.64; H89 10.86 2.04 17.23; H90 11.18 3.56 17.22", "the saddle": "Ge41 4.27 4.06 14.06; Si42 6.96 6.88 13.83; Ge44 6.89 1.38 13.94; Ge45 9.59 4.13 13.89; Si49 5.57 5.68 15.30; Ge52 7.87 3.11 15.33; O73 4.39 6.71 15.89; H78 8.85 2.26 16.28; O85 6.28 5.55 16.87; H86 7.53 5.27 17.35; H87 5.76 6.12 17.47; O88 8.45 4.90 17.82; H89 8.44 3.97 17.50; H90 9.31 5.29 17.41", "the path's end": "Ge41 4.18 4.12 13.99; Si42 6.94 6.89 13.86; Ge44 6.84 1.37 13.95; Ge45 9.67 4.21 13.87; Si49 5.55 5.59 15.26; Ge52 8.54 2.53 15.24; O73 4.49 6.60 16.04; H78 9.65 1.45 15.33; O85 6.41 4.65 16.28; H86 8.37 4.72 18.62; H87 7.12 5.02 16.85; O88 8.35 5.44 17.98; H89 8.25 2.89 16.70; H90 9.27 5.49 17.63"}, "notes_on_the_results": {"doubts": ["Intermediate 1 lies 0.77 eV above the path's start. No path up to it was converged, so a higher saddle may lie there."]}, "run_times": ["search for the step's paths with the learned potential PET-MAD and D3(BJ) (90 atoms): 5,476 s on 16 vCPUs (AMD EPYC).", "starts for a second search with the learned potential PET-MAD and D3(BJ) (90 atoms): 270 s on 8 vCPUs (AMD EPYC).", "searches for saddles and their ends with a learned potential, and not DFT (90 atoms): 390 s on one shared H100.", "search for the lowest product with the learned potential PET-MAD and D3(BJ), 2 runs (87 to 90 atoms): 351 to 465 s each on 16 vCPUs (AMD EPYC).", "first guesses at the step's saddles with the learned potential PET-MAD and D3(BJ) (87 atoms): 155 s on 16 vCPUs (Intel Xeon).", "relaxations with a learned potential, and not DFT (87 atoms): 36 s on one shared H100.", "checks of the proposed structures with the learned potential PET-MAD and D3(BJ) (87 atoms): 13 s on 8 vCPUs (Intel Xeon).", "search for adsorbed complexes with the learned potential PET-MAD and D3(BJ), 2 runs (90 atoms): 601 to 696 s each on 16 vCPUs (AMD EPYC, Intel Xeon).", "single points of a molecule or a capped cluster in HSE06-D3(BJ), ωB97M-V, r²SCAN+rVV10, in a triple-zeta basis, in PySCF, 5 runs (24 to 30 atoms): 363 to 515 s each on 16 vCPUs (AMD EPYC, Intel Xeon).", "single points of a molecule or a capped cluster in HSE06-D3(BJ), ωB97M-V, r²SCAN+rVV10, in a triple-zeta basis, in PySCF, 2 runs (3 atoms): 12 to 14 s each on 8 vCPUs (AMD EPYC)."]}